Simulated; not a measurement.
{"formula": "NaAgAl2S4", "space_group": "I-42m", "property": "refractive index and optical absorption", "method": {"name": "r²SCAN by independent particles, moved to HSE06's gap, without excitons, local fields, phonons or spin–orbit coupling", "program": "dft", "known_error": "In our tests on 54 crystals with direct gaps over 1.2 eV, it missed the refractive index measured below the gap by 3% on average, while Abbe numbers were about a quarter too high, and absorption near the edge was often only half the measured."}, "notes": ["The onsets share the error of HSE06's gap. In our tests on 80 compounds of Cu or Ag, HSE06 missed the measured gap by 0.35 eV on average, and was usually too narrow.", "The remaining notes are on the crystal's structure and ground state.", "r²SCAN puts Cu's and Ag's filled d levels too high, so such a compound's gap is typically 0.6 to 1.1 eV too narrow, and can close."], "values": {"refractive_index_at_long_wavelengths": 2.12, "electronic_permittivity": 4.48, "refractive_index_at_589_nm": 2.19, "refractive_index_at_589_nm_by_polarisation": {"across c": 2.17, "along c": 2.24}, "birefringence_at_long_wavelengths": 0.068, "birefringence_at_589_nm": 0.076, "abbe_number": 20, "onset_of_direct_absorption_at_1_per_μm_eV": 3.36, "onset_above_band_gap_eV": 0.14, "onset_of_direct_absorption_at_10_per_μm_eV": 4.51, "direct_absorption_at_589_nm_per_μm": 0, "efficiency_of_an_ideal_solar_cell_0.5_μm_thick_by_direct_absorption_percent": 1.7}, "structure": {"cell": {"a": 5.258, "c": 12.646}, "sites": [["Na", "2a", 0, 0, 0], ["Ag", "2b", 0, 0, 0.5], ["Al", "4d", 0, 0.5, 0.25], ["S", "8i", 0.2436, 0.2436, 0.3536]], "relaxed_in": "r²SCAN", "starting_structure": "a calculated one from the Alexandria database"}, "ground_state": {"method": "r²SCAN", "program": "dft", "energy_above_hull_meV_per_atom": 53, "magnetic_order": "none"}, "notes_on_the_results": {"notes": ["Every transition is moved up by 0.58 eV, which makes the least direct gap 3.30 eV, as in HSE06. The band gap in HSE06 is 3.22 eV, and without phonons nothing is absorbed between the two.", "The transition across r²SCAN's least direct gap, at Γ, is allowed: its Kane energy 2|p|²/m is 2.81 eV, as a mean over polarisations (4.2 across c and 0.00 along c). That is summed over the 2 transitions within about 0.03 eV of the lowest.", "Some polarisation reaches 1 per μm at 3.33 eV, and at 4.00 eV all of them do, a spread of 0.67 eV. By axis, it is first reached at 3.33 eV across c and 4.00 eV along c.", "Up to 10 eV, the mean ε₂, smoothed by 0.1 eV, has peaks of 7.7 at 6.9 eV and 8.1 at 8.1 eV."]}, "run_times": {"this_property": ["HSE06 single point with band energies (8 atoms, 75 k-points, bands at 5 k-points): 23 s on 16 vCPUs (Intel Xeon).", "r²SCAN single point with independent-particle optics (8 atoms, 147 k-points, 63 bands, k·p interpolation between the k-points): 47 s on 4 vCPUs (Intel Xeon).", "r²SCAN single point with independent-particle optics (8 atoms, 147 k-points, 1 k-point for the optics, 16 empty bands): 8 s on 4 vCPUs (Intel Xeon).", "Together these used 9.8 vCPU-minutes."]}}